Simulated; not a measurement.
{"formula": "NaFeCl3", "space_group": "P2_1/m", "property": "band gap", "method": {"name": "HSE06, without phonons or spin–orbit coupling", "program": "dft", "known_error": "In our tests on 44 magnetic insulators of 3d metals, HSE06 missed the measured gap, mostly an edge of absorption, by 0.7 eV on average, and was usually too wide."}, "notes": ["Whether the gap is direct is judged in the zone of the magnetic cell, which is twice as large as the crystal's primitive cell and folds its bands.", "Excitations within a partly filled d shell can absorb light far below this gap.", "The remaining notes are on the crystal's structure and ground state.", "r²SCAN+U+rVV10 can choose the wrong magnetic order, or give one to a crystal that really has none."], "caution": "The crystal's structure or ground state is in some doubt; see the notes after the results.", "values": {"band_gap_eV": 3.75, "gap_type": "direct", "least_direct_gap_eV": 3.75, "sizes_of_the_largest_moments_within_atomic_spheres_μB": {"Fe": 3.58}}, "structure": {"cell": {"a": 6.912, "b": 3.764, "c": 8.876, "beta": 103.04}, "sites": [["Na", "2e", 0.2224, 0.25, 0.4486], ["Fe", "2e", 0.3579, 0.25, 0.84], ["Cl", "2e", 0.0251, 0.25, 0.6955], ["Cl", "2e", 0.5579, 0.25, 0.3341], ["Cl", "2e", 0.7024, 0.25, 0.9857]], "relaxed_in": "r²SCAN+U+rVV10 (U = 2.5 eV on Fe)", "starting_structure": "a calculated one from the Alexandria database"}, "ground_state": {"method": "r²SCAN+U+rVV10", "program": "dft", "energy_above_hull_meV_per_atom": 27, "band_gap_eV": 3.26, "magnetic_order": "antiferromagnetic", "kind_of_order_is_decided_in_this_method": false}, "notes_on_the_results": {"notes": ["The remaining notes are on the crystal's structure and ground state.", "The crystal's relaxation moved far from the starting structure.", "The crystal's relaxation began in space group P-1 with 10 atoms in the primitive cell, and ended within 0.03 Å of the higher symmetry of space group P2_1/m.", "Another structure of this formula, one built by analogy in space group R-3, lies 13 meV per atom below the crystal.", "The magnetic order is undecided, since the lowest states are too close to rank with confidence."]}, "run_times": {"this_property": ["HSE06 single point with band energies, 2 runs (20 atoms, 15 k-points, bands at 10 k-points, spin-polarised): 1.8 to 2.6 min each on 16 vCPUs (Intel Xeon).", "PBEsol+U single point, 2 runs (20 atoms, 8 k-points, spin-polarised): 10 to 17 s each on 4 vCPUs (Intel Xeon).", "PBEsol+U search for the lowest filling of the orbitals (20 atoms, 8 k-points, spin-polarised, light settings): 43 s on 4 vCPUs (Intel Xeon).", "Together these used 75 vCPU-minutes."]}}